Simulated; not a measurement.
{"formula": "ZnIn2Te4", "space_group": "I-4", "property": "relaxed structure and ground state", "method": {"name": "r²SCAN", "program": "dft", "spin_orbit_shift_from": {"band gap": "r²SCAN+SOC", "formation energy": "r²SCAN+SOC"}, "in_general": "The crystal is relaxed with density functional theory in a plane-wave PAW code, using r²SCAN, a meta-GGA functional, with spin. DFT starts from a learned potential's guess (PET-MAD or PET-OMat) where that lies near the starting structure, and from the starting structure too where the guess goes far. A few collinear magnetic orders are tried wherever a moment survives, and the relaxation keeps the starting symmetry unless such an order lowers it. All this is at 0 K, for perfectly ordered crystals, without zero-point energy, spin–orbit coupling, a Hubbard U or long-range dispersion forces."}, "structure": {"cell": {"a": 6.21, "c": 12.465}, "sites": [["Zn", "2a", 0, 0, 0], ["In", "2b", 0, 0, 0.5], ["In", "2c", 0, 0.5, 0.25], ["Te", "8g", 0.2169, 0.2618, 0.869]], "relaxed_in": "r²SCAN", "starting_structure": "a calculated one from the Materials Project", "before_relaxation": {"space_group": "I-4", "cell": {"a": 6.209, "c": 12.495}, "sites": [["Zn", "2a", 0, 0, 0], ["In", "2b", 0, 0, 0.5], ["In", "2c", 0, 0.5, 0.25], ["Te", "8g", 0.2169, 0.2617, 0.8691]]}}, "values": {"volume_Å3_per_atom": 34.34, "density_g_per_cm3": 5.56, "formation_energy_eV_per_atom": -0.506, "cohesive_energy_eV_per_atom": 2.7, "band_gap_eV": 1.36, "least_direct_gap_eV": 1.36, "formation_energy_with_spin_orbit_eV_per_atom": -0.5, "band_gap_with_spin_orbit_eV": 1.09, "magnetic_order": "none"}, "notes_on_the_results": {"notes": ["Relaxed ZnIn₂Te₄: space group I-4, 7 atoms in the primitive cell, 34.34 Å³ per atom, 5.56 g/cm³", "Neighbours: Zn has 4 Te at 2.67 Å [ZnTe₄ tetrahedron, angles 105 to 112°]. In1 has 4 Te at 2.82 Å [InTe₄ tetrahedron]. In2 has 4 Te at 2.82 Å [InTe₄ tetrahedron, angles 106 to 116°]. Te has 1 Zn at 2.67 Å and 2 In at 2.82 Å.", "Formation energy: −0.506 eV per atom, from hcp Zn (space group P6_3/mmc), tetragonal In (space group I4/mmm) and trigonal Te (space group P3_121).", "Magnetism: no moments survive from a start with parallel spins.", "Band gap (r²SCAN): 1.36 eV, direct, at Γ.", "Band gap in r²SCAN, with spin–orbit coupling: 1.09 eV, against 1.36 eV without it. With it the gap is direct, or nearly so.", "In r²SCAN the coupling raises the formation energy by 0.006 eV per atom, to −0.500."]}, "run_times": {"this_calculation": ["r²SCAN single point, 3 runs (7 atoms): from 4 s (32 k-points) to 9 s (36 k-points, spin-polarised) on 4 vCPUs, summing to 21 s.", "r²SCAN relaxation (7 atoms, 36 k-points, 5 steps): 8 s on 4 vCPUs (AMD EPYC 9R45).", "r²SCAN single point with band energies, 2 runs (7 atoms, 36 k-points): 13 s (bands at 18 k-points) and 21 s (bands at 62 k-points) on 4 vCPUs (Intel Xeon Platinum 8259CL).", "r²SCAN+SOC single point with band energies (7 atoms, 32 k-points, bands at 8 k-points): 15 s on 4 vCPUs (Intel Xeon 6975P-C).", "r²SCAN+SOC single point with band energies (7 atoms, 32 k-points, with a search for the band edges over many further k-points): 8 s on 16 vCPUs (AMD EPYC).", "Together these used 7.3 vCPU-minutes."]}}